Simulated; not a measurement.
{"formula": "Mg2TiSn", "space_group": "P4/mmm", "property": "optical response and colour of a metal", "method": {"name": "r²SCAN", "program": "dft", "known_error": "In our tests on 21 metals, its reflectance near 633 nm missed the measured one by 4 percentage points in the median, but by 19 to 28 in copper, TiN and AuAl₂, and in an earlier test by 38 in VN."}, "notes": ["The spectrum is that of independent particles, without local fields or spin–orbit coupling. The free electrons' damping isn't calculated, but taken as 0.1 eV. The transitions between bands are smeared by 0.1 eV, and their lifetimes, which would smooth peaks and dips, are left out.", "A reflectance is a flat surface's at normal incidence, and the colour is that of its mirror reflection in daylight. They and ε are means over polarisations. The film is free-standing and has that mean ε, and the sunlight is AM1.5G. The sphere is far smaller than the wavelength, and a value for a range is a mean over photon energy. The dip is the lowest clear local minimum from 390 to 750 nm, and its place is only rough.", "These are the figures of the magnetic order that is given, and can change much with that order. The plasma energy and colour can be far off if the moments are false. Its magnetic order, with its orbitals, has less symmetry than the structure, and so adds to any difference between polarisations. Domains, or warmth, would average that part out.", "The lowest plasmon is taken as the first energy at which ε₁ rises through zero with an ε₂ under 2, or under 5 if that zero is sharp. The strongest peak of energy loss can lie far higher. Over 8 eV ε₁ often grazes zero, so the plasmon can be many eV wide, and another zero could have counted. Its energy hasn't been tested against measurement.", "The remaining notes are on the crystal's structure and ground state.", "r²SCAN can give a metal moments that are too large, or that the real one lacks, and can choose the wrong order."], "caution": "The crystal's structure or ground state is in some doubt; see the notes after the results.", "structure": {"cell": {"a": 4.256, "c": 4.436}, "sites": [["Mg", "2e", 0, 0.5, 0.5], ["Ti", "1a", 0, 0, 0], ["Sn", "1c", 0.5, 0.5, 0]], "relaxed_in": "r²SCAN", "starting_structure": "a calculated one from the Alexandria database"}, "values": {"unscreened_plasma_energy_of_free_electrons_eV": 2.49, "polarisation_of_plasmon_and_onset": "across c", "lowest_plasmon_eV": 13.79, "interband_onset_eV": null, "reflectance_percent": {"450 nm": 50, "550 nm": 50, "633 nm": 52, "650 nm": 53}, "permittivity_at_633_nm": {"ε1": 4.6, "ε2": 23}, "dip_in_reflectance": {"wavelength_nm": 520, "reflectance_percent": 49}, "interband_ε2": {"0.5 eV": 15, "0.75 eV": 13, "1 eV": 17, "1.25 eV": 22, "1.5 eV": 30, "2 eV": 22, "3 eV": 19, "5 eV": 11}, "colour_CIELAB": {"L*": 76, "a*": 2, "b*": 0, "C*": 2}, "sunlight_absorbed_by_an_opaque_piece_percent": 48, "daylight_through_a_10_nm_film_percent": 22, "width_of_hyperbolic_range_eV": null, "absorption_of_a_small_sphere_in_water_um2_per_um3": {"400 to 700 nm": 12, "700 to 1350 nm": 3.5}, "mean_interband_ε2_from_800_to_2500_nm": 19}, "ground_state": {"method": "r²SCAN", "program": "dft", "energy_above_hull_meV_per_atom": 41, "magnetic_order": "antiferromagnetic"}, "notes_on_the_results": {"notes": ["The free electrons' plasma energy is 2.49 eV (2.7 across c and 2.0 along c). The plasmon is given for light polarised across c, where the crystal conducts best. That polarisation's ε₁ first rises through zero at 0.54 eV, but with an ε₂ of 22 that is too damped to count as a plasmon. The lowest zero that is sharp, or has little loss, is the plasmon at 13.79 eV.", "Up to 8 eV, the mean ε₂ of the transitions between bands has a local peak of 30 at 1.5 eV. For light polarised across c, the ε₂ of the transitions between bands is already over 1 at 0.3 eV, the lowest energy that is looked at, so no onset is given. A clear window, in which it stays under 1 just above the plasmon, is looked for only where the plasmon lies under 5 eV.", "At 633 nm, by axis, ε is 2.0 + 20i across c and 9.7 + 29i along c. Depending on the polarisation, the reflectance runs from 44 to 58%, a contrast of 14 points.", "The absorption of a small sphere of it in water has no strong, clear peak between 0.5 and 5 eV, but rises to 48 μm² per μm³ by 5 eV. The sphere's plasmon needs ε₁ near −3.5 and a small ε₂.", "From 0.36 eV to 0.69 eV, ε₁ is negative for one polarisation and positive for another, and that is the widest of several such stretches. But to count as hyperbolic it has to be larger in size than ε₂ in both, and no such range is 0.05 eV wide. Within that stretch it comes nearest at 0.49 eV, where ε is −5.9 + 24i across c and 9.1 + 12i along c.", "The order of its spins splits polarisations that the structure makes alike, so its contrast between polarisations and any hyperbolic range may owe something to that order, and aren't given as values.", "The remaining notes are on the crystal's structure and ground state.", "In its magnetic order, a distortion strains the crystal by up to 0.6%, which is averaged out in the structure that is given."]}, "run_times": {"this_property": ["r²SCAN single point with independent-particle optics (8 atoms, 512 k-points, 104 bands, k·p interpolation between the k-points, spin-polarised): 39 s on 16 vCPUs (AMD EPYC)."]}}